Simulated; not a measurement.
{"formula": "Ag2ScInO4", "space_group": "P-3m1", "property": "quasiparticle band gap", "method": {"name": "G₀W₀ from r²SCAN with the DFT code's correction for the incomplete basis, without phonons or spin–orbit coupling, but for the values that name the coupling", "program": "The DFT code, with the basis correction from", "known_error": "In our tests on 29 compounds of Ag, G₀W₀ from r²SCAN with the basis correction and the self-energy's diagonal alone missed 16 measured band gaps by 0.2 eV on average (by 7% in the median) and by 0.4 at worst, and was too wide in 4 and too narrow in 12. It lay from 0.27 eV below to 0.70 eV above the 13 measured optical gaps, which excitons can lower, and differed from them by 9% in the median. Spin–orbit coupling was included in those tests."}, "notes": ["For the gap with spin–orbit coupling, each band edge is moved as the coupling moves it in r²SCAN.", "Excitons absorb light below this gap: by some tens of meV in a covalent semiconductor, by up to several tenths of an eV in an oxide, and by 1 to 4 eV where molecular ions or separate groups, such as NO₂⁻ or VO₄³⁻, hold them."], "values": {"band_gap_eV": 2.51, "gap_type": "indirect", "valence_top_at": "L", "conduction_bottom_at": "Γ", "least_direct_gap_eV": 3.28, "least_direct_gap_at": "Γ", "numerical_error_eV": 0.25, "quasiparticle_weight_at_valence_top": 0.76, "quasiparticle_weight_at_conduction_bottom": 0.8, "gap_between_the_same_states_in_r²SCAN_eV": 1.26, "gap_between_the_same_states_with_bare_exchange_eV": null, "band_gap_with_spin_orbit_eV": 2.5, "least_direct_gap_with_spin_orbit_eV": 3.23}, "structure": {"cell": {"a": 3.243, "c": 12.524}, "sites": [["Ag", "2d", "1/3", "2/3", 0.246], ["Sc", "1a", 0, 0, 0], ["In", "1b", 0, 0, 0.5], ["O", "2d", "1/3", "2/3", 0.0805], ["O", "2d", "1/3", "2/3", 0.4126]], "relaxed_in": "r²SCAN", "starting_structure": "a calculated one from the Open Quantum Materials Database"}, "ground_state": {"method": "r²SCAN", "program": "dft", "energy_above_hull_meV_per_atom": 3, "band_gap_eV": 1.26, "magnetic_order": "none"}, "notes_on_the_results": {"notes": ["On 144 k-points, with the screening and the empty bands cut off at 100 eV, G₀W₀'s gap is an unconverged 2.14 eV between the final edge states. Extrapolating the mesh, from 72 and 144 points, changes that by −0.01 eV. The DFT code's own correction for the incomplete basis, taken from two further runs on that finer mesh, one without it and one with it and with the program's own choice of bands and screening cutoff, changes it by +0.37 eV. An edge lies between the mesh's points, where the correction is interpolated. The numerical error is about ±0.25 eV, mostly from the basis. The basis's share of that error isn't measured for this crystal, but is taken as 40% of the correction, and at least 0.25 eV.", "An edge lies at a k-point that only the coarser mesh has, so the gap with bare exchange isn't given.", "The compact d levels of Ag converge very slowly with the basis in GW, so where they form a band edge, the gap rests on the DFT code's correction for that basis, and may be off by a few tenths of an eV.", "Spin–orbit coupling changes r²SCAN's gap by under 0.02 eV.", "As is usual, this G₀W₀ takes only the self-energy's diagonal, and linearises the quasiparticle equation. The weights Z are from the runs without the basis correction.", "The DFT code gives the quasiparticle levels and their correction for the basis, and our own scripts extrapolate them in k-points and interpolate them onto a denser mesh of k-points."]}, "run_times": {"this_property": ["G₀W₀@r²SCAN quasiparticle energies with their ground state (8 atoms, 72 k-points, 302 bands, 100 eV screening cutoff): 22 s on 4 vCPUs (Intel Xeon).", "G₀W₀@r²SCAN quasiparticle energies with their ground state (8 atoms, 144 k-points, 302 bands, 100 eV screening cutoff): 15 s on 16 vCPUs (Intel Xeon).", "r²SCAN single point with band energies (8 atoms, 98 k-points, bands at 25 k-points): 7 s on 4 vCPUs (Intel Xeon).", "G₀W₀@r²SCAN quasiparticle energies without the basis correction, with their ground state (8 atoms, 144 k-points, 302 bands, 100 eV screening cutoff): 78 s on 4 vCPUs (Intel Xeon).", "G₀W₀@r²SCAN quasiparticle energies with the basis correction, with their ground state (8 atoms, 144 k-points, 207 bands, 100 eV screening cutoff): 91 s on 4 vCPUs (Intel Xeon).", "r²SCAN+SOC single point with band energies (8 atoms, 98 k-points, with a search for the band edges over many further k-points): 5 s on 16 vCPUs (Intel Xeon).", "Together these used 19 vCPU-minutes."]}}